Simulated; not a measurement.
{"formula": "LiV2O6H", "space_group": "C2/c", "property": "Bader charges", "method": {"name": "r²SCAN, with Bader's analysis of the density", "program": "our DFT code", "known_error": "In our tests on over 100 crystals, our DFT code's and VASP's mean charges of an element differed by 0.01 e in the median, and by about 0.3 e at most, in perchlorates, where our DFT code's match a calculation with all the electrons."}, "notes": ["Sites are numbered by element in the order of the structure's list, and are given only where an element's atoms differ by 0.05 e or more.", "A Bader charge is not an oxidation state: in a salt it's usually smaller, and in an alloy it also counts how the atoms share the space.", "Our own script averages the atoms' charges, and gives any maximum of the density on a bond between two like atoms of a non-metal or metalloid to those atoms.", "The remaining notes are on the crystal's structure and ground state.", "In a chromate or an alkali metal's vanadate, the gap in r²SCAN can be too wide, as four were by 15 to 23% in our tests."], "structure": {"cell": {"a": 9.751, "b": 9.087, "c": 5.718, "beta": 106.91}, "sites": [["Li", "4e", 0, 0.1178, 0.25], ["V", "8f", 0.2191, 0.406, 0.2386], ["O", "8f", 0.0982, 0.097, 0.6683], ["O", "8f", 0.1551, 0.2403, 0.2083], ["O", "8f", 0.156, 0.4992, 0.9563], ["H", "4e", 0, 0.8811, 0.25]], "relaxed_in": "r²SCAN", "starting_structure": "a calculated one from the Alexandria database"}, "values": {"mean_charges_e": {"Li": 0.92, "V": 2.3, "O": -1.03, "H": 0.66}, "charges_of_unlike_sites_e": {"O1": -1.11, "O2": -0.94, "O3": -1.04}, "mean_basin_volumes_Å3": {"Li": 3.2, "V": 7.4, "O": 16.7, "H": 1.2}}, "ground_state": {"method": "r²SCAN", "program": "our DFT code", "energy_above_hull_meV_per_atom": 41, "magnetic_order": "none"}, "run_times": {"this_property": ["Our DFT code, r²SCAN single point with Bader charges (20 atoms, 180 k-points): 14 s on 16 vCPUs (Intel Xeon)."]}}